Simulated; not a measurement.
{"formula": "AgCd2AlS4", "space_group": "I-42m", "property": "point defect", "of": {"defect": "Cd vacancy"}, "method": {"name": "HSE06 supercell at one k-point, with the atoms held where r²SCAN left them after a search in PBEsol, and corrected for its size", "program": "VASP 6.6.1, with our DFT code for the band gap and the permittivities, and pydefect 0.10.1 for the correction"}, "notes": ["Charges from +4 to −2 were calculated, in a supercell of 48 atoms whose images lie 10.7 Å apart. There, at one mean-value k-point, away from Γ, VASP relaxed 33 defect structures with PBEsol, and then, with r²SCAN, the best at each charge that the defect held. A relaxation stops, often at its first step in the second functional, once it is predicted to gain under 4 meV more in the first or 8 meV in the second, and that gain is counted. One that runs out of steps may have up to 50 meV left. The size correction (after Kumagai and Oba) uses a static permittivity of 8.3 to 8.6 by axis.", "At a charge of 0 or above, the vacancy's holes can bond the anions around it in many ways. So further starting structures brought those anions together, or moved one towards the empty site. The most promising new structures, if any, were also relaxed in r²SCAN, and count where it finds them clearly lower. A still lower one isn't ruled out.", "Only the nearest neighbours are listed, so longer bonds may be left out.", "The remaining notes are on the crystal's structure and ground state.", "r²SCAN puts Cu's and Ag's filled d levels too high, so such a compound's gap is typically 0.6 to 1.1 eV too narrow, and can close."], "caution": "Some of these results are doubtful; see the notes after them.", "values": {"host_band_gap_eV": 2.47, "stable_charges": null, "transition_levels": [{"charges": "+2/0", "above_valence_band_eV": null, "below_conduction_band_eV": null}, {"charges": "0/-1", "above_valence_band_eV": null, "below_conduction_band_eV": null}, {"charges": "-1/-2", "above_valence_band_eV": 0.95, "below_conduction_band_eV": 1.52}]}, "structure": {"cell": {"a": 5.818, "c": 10.997}, "sites": [["Ag", "2a", 0, 0, 0], ["Cd", "4d", 0, 0.5, 0.25], ["Al", "2b", 0, 0, 0.5], ["S", "8i", 0.2271, 0.2271, 0.3843]], "relaxed_in": "r²SCAN", "starting_structure": "a calculated one, made by putting other elements into a structure from the Materials Project or the Crystallography Open Database and relaxing it with the learned potential PET-OMat"}, "ground_state": {"method": "r²SCAN", "program": "our DFT code", "energy_above_hull_meV_per_atom": 0, "magnetic_order": "none"}, "notes_on_the_results": {"notes": ["VASP then ran HSE06 on seven of the defect's structures and on the perfect cell, with the atoms held. Those are the states that were stable in r²SCAN or might become so, and the hybrid hasn't tested any other charge. The valence-band top is the perfect cell's highest level, moved by r²SCAN's step from its k-point to the true top, and the gap of 2.5 eV is HSE06's by our DFT code.", "The study in r²SCAN has these doubts. The closed shell at a charge of 0 came out unstable beside a stable open one, from whose structure it wasn't started. So a lower form or spin of it may have been missed, and its energy and levels aren't settled. With the Fermi level at the valence-band top, Al on Cd's site and a distant vacancy of Al together cost 1.2 eV less, so there this vacancy may turn into such a pair. With the Fermi level at the conduction-band bottom, Ag on Cd's site and a distant vacancy of Ag together cost 0.8 eV less, so there this vacancy may turn into such a pair. The hybrid ran only on its structures, so a level beside a charge of 0 isn't settled here either.", "As the Fermi level rises through the gap, the defect's charge seems to go from +2 to 0, then −1, then −2. (+2/0) isn't settled, and came out 0.59 eV above the valence-band top and 1.88 eV below the conduction-band bottom. It takes more than one electron at once (negative U), and there the charge +1 lies 0.43 eV higher. (0/−1) isn't settled, and came out 0.71 eV above the valence-band top and 1.76 eV below the conduction-band bottom. (−1/−2) lies 0.95 eV above the valence-band top and 1.52 eV below the conduction-band bottom.", "Counting from the valence-band top, the study from r²SCAN's energies, in the same gap, has (+2/−1) at 0.44 eV; (−1/−2) at 1.22 eV. Not all of that study's levels are settled.", "At a charge of −2, its 4 nearest S (at first 2.54 Å away) move about 0.15 Å inwards. At a charge of −1, with one unpaired electron and 68% of the atoms' spin on two S and one Ag, its 4 nearest S (at first 2.54 Å away) move by up to 0.1 Å outwards and 0.2 Å inwards. At a charge of 0, one S atom nearby moves 1.0 Å towards the site, and then has 1 S at 2.13 Å, 1 Al at 2.32 Å and 1 Ag at 2.58 Å, while one other S atom moves 1.0 Å towards the site. At a charge of +2, one S atom nearby moves 2.3 Å, into the empty site, and then has 2 S at 2.09 to 2.13 Å.", "HSE06 often makes so wide a gap too narrow, by a few tenths of an eV or, in the widest, by over 2 eV, so levels may lie further from one edge or both than is given, and one just inside the true gap may be missed."], "on_the_method": {"known_error": "This sort of defect wasn't checked systematically, but donors' levels deeper than 0.1 eV were 0.3 eV from measured ones on average, and anion vacancies' 0.5 eV."}}, "run_times": {"this_property": ["Our DFT code, r²SCAN single point (8 atoms, 75 k-points): 7 s on 4 vCPUs (AMD EPYC).", "Our DFT code, HSE06 single point with band energies (8 atoms, 75 k-points, bands at 2 k-points): 58 s on 16 vCPUs (AMD EPYC).", "Our DFT code, r²SCAN single point with band energies (8 atoms, 5×5×5 k-mesh, bands at 4 k-points): 8 s on 4 vCPUs (AMD EPYC).", "Our DFT code, r²SCAN DFPT Γ-point phonons, permittivity and Born charges with their ground state (8 atoms, 75 k-points, further k-points of its own for the field's response): 75 s on 4 vCPUs (Intel Xeon 6975P-C).", "pydefect, finite-size charge corrections, 44 runs: 2 to 4 s each on 4 vCPUs, summing to 1.7 min.", "Its runs, timed or not, include those on the perfect crystal, and the semilocal search for the defect's structures."]}}